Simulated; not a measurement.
{"formula": "SrFe3Si2", "space_group": "P6_3/mmc", "property": "orbital make-up of the electronic states", "method": {"name": "r²SCAN, with Löwdin's projections of the states", "program": "our DFT code", "known_error": "In our tests on 61 crystals, our DFT code and VASP agreed within 0.05 eV on a centre and 1 point on a share nine times in ten, but another choice of orbitals often changes a share by 10 to 60% of itself, and typically moves a centre by 0.1 eV, or by 0.3 for an early metal's d and 0.7 for a metal's p."}, "notes": ["Our DFT code projects the states on free atoms' orbitals, made orthogonal by Löwdin's method, and our own script averages over energy, so counts and shares are approximate.", "A shell's centre is the mean energy of the middle 80% of its filled states, over all its element's atoms, and its marks are the means around their 10% and 90% points. Its count includes its share of the bonds, so a formally empty shell has one too.", "Energies are from the Fermi level, and states are counted down to −12 eV, or −17 for Si 3p. A shell may have gaps between its marks, so its centre is a mean and needn't be a level. Weight in a distant band can pull a mark far out, and the centre too.", "Densities of states are of both spins, and are converged to about 5%, except beside narrow peaks and in dips. Those at the Fermi level are averaged over about 0.1 eV, so beside a steep edge they take in its tail.", "The rest of the states lies in shells that aren't named, such as most elements' outer s, or in no orbital, as between the atoms. Most metals' empty p shells aren't projected on, so their neighbours' counts and shares take in part of that weight.", "The empty d shell of Sr is projected on for the shares, and not for the counts.", "The d shell of Sr is wide enough to take in part of the neighbours' states, so its weight at the Fermi level can be too high.", "The remaining notes are on the crystal's structure and ground state.", "r²SCAN puts the magnetic metals Cr, Fe and Co too low in energy beside many of their compounds, so one that has been made can seem unstable, most of all where that element is among its competing phases.", "r²SCAN can give a metal moments that are too large, or that the real one lacks, and can choose the wrong order."], "caution": "The crystal's structure or ground state is in some doubt; see the notes after the results.", "structure": {"cell": {"a": 3.996, "c": 14.609}, "sites": [["Sr", "2b", 0, 0, 0.25], ["Fe", "2a", 0, 0, 0], ["Fe", "4f", "1/3", "2/3", 0.0653], ["Si", "4f", "1/3", "2/3", 0.5943]], "relaxed_in": "r²SCAN", "starting_structure": "a calculated one from the Alexandria database"}, "values": {"filled_shells": {"Fe 3d": {"electrons_per_atom": 6.9, "centre_eV": -2.47, "lower_mark_eV": -4.6, "upper_mark_eV": -0.7}, "Si 3p": {"electrons_per_atom": 3.4, "centre_eV": -3.21, "lower_mark_eV": -5.5, "upper_mark_eV": -1.0}}, "states_at_the_fermi_level_per_eV_per_atom": 0.46, "mean_states_per_eV_per_atom_in_ranges_from_the_fermi_level": {"−1.5 to 0 eV": 0.7, "−0.3 to 0 eV": 0.52, "0 to 0.3 eV": 0.45, "0 to 1.5 eV": 0.58}, "shares_at_the_fermi_level_percent": {"Fe 3d": 63, "Si 3p": 16, "Sr 4d": 12, "the rest": 9}, "states_at_the_fermi_level_per_eV_per_atom_of_its_element": {"Sr 4d": 0.34, "Fe 3d": 0.58, "Si 3p": 0.22}}, "ground_state": {"method": "r²SCAN", "program": "our DFT code", "energy_above_hull_meV_per_atom": 22, "magnetic_order": "ferromagnetic", "kind_of_order_is_decided_in_this_method": false}, "notes_on_the_results": {"notes": ["Within 1.5 eV of the Fermi level the density of states, per eV and atom and averaged over about 0.1 eV, is highest (1.07) at −0.50 eV. It stays above half of that from −1.03 to −0.18 eV. Within 1.5 eV of the Fermi level it is lowest (0.37) at +0.40 eV.", "The remaining notes are on the crystal's structure and ground state.", "The magnetic order is undecided, since the lowest states are too close to rank with confidence."]}, "run_times": {"this_property": ["Our DFT code, r²SCAN single point with density of states, 2 runs (12 atoms, 300 k-points, 1,805-point k-mesh for the density of states, spin-polarised): 32 s each on 16 vCPUs (AMD EPYC).", "Of these, the runs added for the analysis of the shells (methods run: r²SCAN) used 8.5 vCPU-minutes.", "Of these, the runs added for the analysis of the Fermi level (methods run: r²SCAN) used 8.5 vCPU-minutes.", "A calculation may also rest on runs that weren't added for it."]}}